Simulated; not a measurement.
{"formula": "LaAtCl2", "space_group": "P2_1/m", "property": "refractive index and optical absorption", "method": {"name": "r²SCAN+rVV10 by independent particles, moved to HSE06's gap, without excitons, local fields, phonons or spin–orbit coupling", "program": "dft", "known_error": "In our tests on 54 crystals with direct gaps over 1.2 eV, it missed the refractive index measured below the gap by 3% on average, while Abbe numbers were about a quarter too high, and absorption near the edge was often only half the measured."}, "notes": ["If p, d or f levels of At form a band edge, spin–orbit coupling mixes them, which can brighten a weak or forbidden transition, though not one that parity forbids. r²SCAN+rVV10 misplaces the f levels of La, so the transitions from or to them are unreliable.", "The onsets rest on HSE06's gap, which is too narrow in such halides, and leave out excitons, which lower a real edge and so take back part of that error. In our tests on five, that gap lay from 1.5 eV under the measured edge of absorption to 0.3 above it.", "The remaining notes are on the crystal's structure and ground state.", "Nearly all the compounds of At from which the hull is built are copies of like elements' compounds, so a missing competing phase is likelier than usual.", "Spin–orbit coupling, left out unless a result names it, is strong in At. In our r²SCAN tests it raised four astatides' formation energies by 0.2 eV per At atom, lowered KAtF₄'s by as much, and narrowed the astatides' gaps by up to 0.9 eV.", "The gap of a halide in r²SCAN+rVV10 is typically 25 to 35% too narrow, by our tests.", "With spin–orbit coupling a gap in r²SCAN+rVV10 is usually too narrow, so it needn't be nearer the real one than the gap without."], "caution": "Some of these results are doubtful; see the notes after them.", "values": {"refractive_index_at_long_wavelengths": 2.15, "electronic_permittivity": 4.6, "refractive_index_at_589_nm": 2.23, "refractive_index_at_589_nm_by_polarisation": {"at 3° from a": 2.16, "along b": 2.25, "nearly perpendicular to the ab plane": 2.27}, "birefringence_at_long_wavelengths": 0.088, "birefringence_at_589_nm": 0.108, "abbe_number": 19, "onset_of_direct_absorption_at_1_per_μm_eV": 3.7, "onset_above_band_gap_eV": 0.15, "onset_of_direct_absorption_at_10_per_μm_eV": 3.98, "direct_absorption_at_589_nm_per_μm": 0, "efficiency_of_an_ideal_solar_cell_0.5_μm_thick_by_direct_absorption_percent": 0.6}, "structure": {"cell": {"a": 7.256, "b": 4.503, "c": 8.035, "beta": 112.88}, "sites": [["La", "2e", 0.1772, 0.25, 0.3427], ["At", "2e", 0.74, 0.25, 0.9385], ["Cl", "2e", 0.0908, 0.25, 0.6724], ["Cl", "2e", 0.6094, 0.25, 0.4209]], "relaxed_in": "r²SCAN+rVV10", "starting_structure": "a guess, made by putting other elements into another crystal's structure, with its cell estimated from like compounds, by learned potentials and a fit to DFT's volumes"}, "ground_state": {"method": "r²SCAN+rVV10", "program": "dft", "energy_above_hull_meV_per_atom": 0, "magnetic_order": "none"}, "notes_on_the_results": {"notes": ["Every transition is moved up by 0.86 eV, which makes the least direct gap 3.56 eV, as in HSE06. That is also its band gap, to within 0.02 eV.", "The transition across r²SCAN+rVV10's least direct gap, at Γ, is forbidden or nearly so: its Kane energy 2|p|²/m is under 0.01 eV. The first transition at that point whose mean Kane energy is 1 eV or more lies 1.46 eV higher.", "The polarisations' onsets lie close together: their spread, from where one reaches 1 per μm to where all do, is 0.06 eV.", "Up to 11 eV, the mean ε₂, smoothed by 0.1 eV, has peaks of 1.7 at 4.1 eV, 7.3 at 6.2 eV and 5.8 at 8.9 eV.", "Spin–orbit coupling, which is left out, narrows the least direct gap by 0.75 eV, and may move the onsets by as much. A solar cell's efficiency could be far from this one."]}, "run_times": {"this_property": ["HSE06 single point with band energies (8 atoms, 50 k-points, bands at 7 k-points): 42 s on 16 vCPUs (Intel Xeon).", "r²SCAN+rVV10 single point with independent-particle optics, 2 runs (8 atoms, 72 k-points): 48 s (1 k-point for the optics, 43 empty bands) and 11 min (67 empty bands, k·p interpolation between the k-points) on 4 vCPUs (Intel Xeon).", "Together these used 60 vCPU-minutes."]}}